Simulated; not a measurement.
{"formula": "BaAg2MgV2O8", "space_group": "P-3", "property": "doping limits", "method": {"name": "r²SCAN supercells of the charged native defects, at one k-point, corrected for their size, and set against HSE06's band edges", "program": "VASP 6.6.1, with our DFT code for the band edges and the permittivity, and pydefect 0.10.1 for the correction", "known_error": "Where two crystals' limits differed by 0.75 eV or more, the one with the lower value had reached the higher measured carrier density in 26 of 26 p-type pairs, mostly against three oxides, and 36 of 47 n-type ones, and in wide gaps the limits can be too hopeful by 0.7 eV or more."}, "notes": ["A limit is the Fermi level at which the first of these native defects costs nothing, and says nothing of whether a dopant dissolves or is shallow.", "Aligned by the mean electrostatic potential, HSE06's valence-band top lies 0.80 eV below r²SCAN's, and its conduction-band bottom 0.43 eV above r²SCAN's, whose gap is 3.20 eV with the supercell's settings. HSE06 can make a gap this wide too narrow, and both limits too hopeful. In our tests the limits were up to 0.7 eV too hopeful in main-group oxides and nitrides, and the gaps fell shortest in salts, while those of titanates and a tantalate were about right. The chemical potentials are bounded by the crystal's competing phases, calculated in our DFT code with r²SCAN at 0 K, and by O₂ at 1000 K and 1 bar, with free energies from CODATA and the NIST-JANAF tables. Any lower form of its own formula is ignored.", "The remaining notes are on the crystal's structure and ground state.", "r²SCAN puts Cu's and Ag's filled d levels too high, so such a compound's gap is typically 0.8 to 1.5 eV too narrow, and can close."], "values": {"host_band_gap_eV": 4.42, "p_type_limit_above_valence_band_eV": null, "n_type_limit_below_conduction_band_eV": 2.29, "growth_for_these_limits": "the one that needs the least gas"}, "structure": {"cell": {"a": 5.509, "c": 7.215}, "sites": [["Ag", "2d", "1/3", "2/3", 0.3175], ["Ba", "1a", 0, 0, 0], ["Mg", "1b", 0, 0, 0.5], ["V", "2d", "1/3", "2/3", 0.7489], ["O", "2d", "1/3", "2/3", 0.9815], ["O", "6g", 0.0897, 0.3331, 0.6757]], "relaxed_in": "r²SCAN", "starting_structure": "a calculated one from the Materials Cloud three-dimensional crystals database, as copied in the data set Massive Atomic Diversity"}, "ground_state": {"method": "r²SCAN", "program": "our DFT code", "energy_above_hull_meV_per_atom": 0, "magnetic_order": "none"}, "notes_on_the_results": {"notes": ["The limits are from vacancies of Ag, Ba, Mg, V and O; the vacancy of a whole VO₄ ion; interstitial Ag, Ba, Mg, V and O; the antisites O on Ag, O on Ba, O on Mg, O on V, Ag on O, Ba on O, Ba on Ag, Mg on O, Mg on Ag, V on O, V on Ag, V on Ba, V on Mg, Ag on Ba, Ag on Mg, Ag on V and Mg on V. Net charges are in brackets, with any spin. With its electrons paired, each is taken at its usual charges, or, if it has none, at growing charges of both signs, up to one that is too great for it, and beyond 4 only as far as its ions' full charges lead. Unpaired electrons are tried where one of those states has a level for them. A listed state needn't be the defect's stable one anywhere in the gap, and at a high charge may include carriers that the host traps beside it. No molecular ion was calculated as an interstitial. The supercell has 84 atoms, and its images lie 9.5 Å apart. There, at one mean-value k-point, away from Γ, VASP relaxed 193 defect structures with PBEsol, and then, with r²SCAN, each defect's best at each charge that it held. A relaxation stops, often at its first step in the second functional, once it is predicted to gain under 4 meV more in the first or 8 meV in the second, and that gain is counted. One that runs out of steps may have up to 50 meV left. The size correction (after Kumagai and Oba) uses a static permittivity of 10.4 to 16.7 by axis.", "p-type limit: not settled, since a calculation gave no energy for V on Ba (3+), which might pin first. The structures that did settle put it at 1.03 eV or more, counted from the valence-band top into the gap. With the Fermi level at that value, V on Mg (2+, spin 1/2) costs nothing. This is with chemical potentials, counted from the elements at 0 K, of 0.00 eV for Ag, −7.05 eV for Ba, −5.58 eV for Mg, −6.68 eV for V and −0.87 eV for O, in equilibrium with elemental Ag, solid BaMg₂V₂O₈ from the Materials Project, solid Ba₂V₂O₇ from the Materials Project and solid Mg₂V₂O₇ from the Materials Project. By these energies the crystal can't form from O₂ at 1000 K and 1 bar (−1.10 eV for O), so the growth that needs the least of that gas is taken, whether or not it is the best. For p-type doping it is usually the worst.", "In that growth, with the Fermi level at the valence-band top, the formation energies, in the order in which the donors would pin it, are −2.06 eV for V on Mg (2+, spin 1/2), −3.05 eV for V on Mg (3+), −0.86 eV for Mg on Ag (+), −2.64 eV for V on Ag (4+), −1.74 eV for V on Ag (3+, spin 1/2), −1.15 eV for the O vacancy (2+), −1.51 eV for Ag on O (3+), −1.06 eV for the VO₄ vacancy (3+), −1.22 eV for Mg on O (4+), −0.11 eV for Ba on O (4+), 0.21 eV for Ba on Ag (+), 1.07 eV for interstitial V (5+), 1.55 eV for V on O (7+), 1.82 eV for V on O (6+, spin 1/2), 1.32 eV for interstitial V (4+, spin 1/2), 0.36 eV for interstitial Ag (+), 0.74 eV for Ag on O (2+, spin 1/2), 1.49 eV for V on O (4+, spin 3/2), 1.22 eV for Mg on O (3+, spin 1/2), 0.86 eV for interstitial Mg (2+), 1.83 eV for O on Mg (4+), 2.50 eV for V on O (5+), 1.69 eV for Ba on O (3+, spin 1/2), 1.16 eV for the VO₄ vacancy (2+, spin 1/2), 1.82 eV for interstitial V (3+, spin 1), 2.40 eV for O on Mg (3+, spin 1/2), 1.23 eV for the O vacancy (+, spin 1/2), 4.19 eV for V on O (3+, spin 1), 3.06 eV for O on Mg (2+), 3.25 eV for interstitial Ba (2+), 3.39 eV for interstitial V (2+, spin 3/2), 5.11 eV for O on V (3+), 3.90 eV for Mg on O (2+), 4.52 eV for Ba on O (2+), 2.33 eV for Ag on O (+), 5.45 eV for O on V (2+, spin 3/2), 5.91 eV for O on Ba (2+), 6.09 eV for V on O (2+, spin 3/2), 3.65 eV for interstitial Mg (+, spin 1/2), 3.81 eV for O on Mg (+, spin 1/2), 4.08 eV for O on Ag (+), 4.83 eV for O on Ba (+, spin 1/2), 6.14 eV for O on V (+), 6.44 eV for interstitial Ba (+, spin 1/2), 6.79 eV for Mg on O (+, spin 1/2), 7.89 eV for Ba on O (+, spin 1/2) and 8.88 eV for V on O (+, spin 2). Where a defect costs more at a greater charge, by these energies it never takes that charge with the Fermi level in the gap. For a lower form of interstitial Mg (2+), a lower form of interstitial V (5+), a lower form of interstitial V (3+, spin 1), a lower form of V on O (5+) and a lower form of V on O (7+) there is only a rough estimate from PBEsol, by which each would pin the Fermi level later. V on Mg (2+, spin 1/2) has 6 O at 1.91 to 1.95 Å, where Mg had 6 O at 2.08 Å.", "n-type limit: 2.29 eV, counted from the conduction-band bottom into the gap. With the Fermi level there, the Ag vacancy (−) costs nothing. This is in the same growth.", "In that growth, with the Fermi level at the conduction-band bottom, the formation energies, in the order in which the acceptors would pin it, are −2.29 eV for the Ag vacancy (−), −4.50 eV for the Ba vacancy (2−), −1.92 eV for Ag on Ba (−), −3.40 eV for the Mg vacancy (2−), −1.61 eV for Ag on Mg (−), −4.39 eV for O on Ba (3−, spin 1/2), −5.58 eV for O on Ba (4−), −2.55 eV for Ag on Ba (2−, spin 1/2), −3.80 eV for O on Ag (3−), −1.20 eV for the Ba vacancy (−, spin 1/2), −2.13 eV for O on Ba (2−), −2.03 eV for interstitial O (2−), −1.62 eV for O on Ag (2−, spin 1/2), −2.73 eV for the V vacancy (4−, spin 1/2), −3.17 eV for the V vacancy (5−), −1.76 eV for Mg on V (3−), −1.13 eV for O on Mg (2−), −1.64 eV for Ag on V (4−), −0.33 eV for the Mg vacancy (−, spin 1/2), −0.79 eV for Ag on V (3−, spin 1/2), −0.77 eV for O on V (4−, spin 1/2), −0.94 eV for O on V (5−), −0.16 eV for O on Ag (−), −0.04 eV for interstitial O (−, spin 1/2), 0.32 eV for Mg on V (2−, spin 1/2), 0.60 eV for O on V (3−), 1.99 eV for O on V (2−, spin 1/2), 1.58 eV for O on Mg (−, spin 1/2), 1.93 eV for O on Ba (−, spin 1/2), 4.64 eV for Ag on O (2−, spin 1/2), 8.45 eV for Mg on O (3−, spin 3/2), 10.86 eV for V on O (3−, spin 1), 8.43 eV for Mg on O (2−, spin 1), 4.28 eV for O on V (−, spin 1), 4.71 eV for Ag on O (−), 10.49 eV for Ba on O (2−, spin 1), 11.34 eV for V on O (2−, spin 3/2), 10.96 eV for Ba on O (−, spin 3/2) and 11.61 eV for V on O (−, spin 2). Where a defect costs more at a greater charge, by these energies it never takes that charge with the Fermi level in the gap. For O on Mg (4−) and a lower form of O on V (5−) there is only a rough estimate from PBEsol, by which each would pin the Fermi level later. Around the Ag vacancy (−), its 4 nearest O (at first 2.33 to 2.42 Å away) move about 0.1 Å outwards.", "O on Ag (3+), O on Ag (2+), O on Ba (4+) and O on Ba (3+) are left out, since each doesn't hold that charge here, and takes electrons from the valence band or from distant atoms. O on V (7−), O on V (6−), Ag on O (3−), Ba on O (4−), Ba on O (3−), Mg on O (4−) and Mg on O (−) are left out, since each doesn't hold that charge here, and gives electrons to the conduction band or to distant atoms. Whether a defect holds a charge was tested only in PBEsol or r²SCAN, so a state that is left out might be held with the Fermi level between r²SCAN's band edge and HSE06's. A hole or an electron in a wide orbital that is made of a band's own states is taken to move with that band's edge from r²SCAN to HSE06. The formation energies above include that change, which is 1.59 eV for O on Ag (+), 3.18 eV for O on Ba (2+), 1.59 eV for O on Ba (+, spin 1/2), 0.80 eV for O on Ba (−, spin 1/2), 0.43 eV for Ag on O (2−, spin 1/2), 0.43 eV for Ba on O (2−, spin 1) and 0.43 eV for Mg on O (3−, spin 3/2)."]}, "run_times": {"this_property": ["Our DFT code, r²SCAN single point (14 atoms, 4×4×4 k-mesh): 8 s on 4 vCPUs (AMD EPYC).", "Our DFT code, HSE06 single point with band energies (14 atoms, 24 k-points, bands at 2 k-points): 29 s on 16 vCPUs (AMD EPYC).", "Our DFT code, r²SCAN single point with band energies (14 atoms, 108 k-points, bands at 4 k-points): 10 s on 4 vCPUs (AMD EPYC).", "Our DFT code, r²SCAN DFPT Γ-point phonons, permittivity and Born charges with their ground state (14 atoms, 4×4×4 k-mesh, further k-points of its own for the field's response): 22 s on 16 vCPUs (AMD EPYC).", "Our DFT code, r²SCAN DFPT Γ-point phonons with their ground state (14 atoms, 192 k-points): 46 s on 16 vCPUs (AMD EPYC).", "pydefect, finite-size charge corrections, 301 runs: 2 to 3 s each on 4 vCPUs, summing to 12 min.", "Its runs, timed or not, include those on the perfect crystal, and any on an element, but not those behind its hull of competing phases."]}}